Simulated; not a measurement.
{"formula": "PbF2", "space_group": "Fm-3m", "property": "the elastic constants, and the bulk, shear and Young's moduli", "method": {"name": "small strains, starting from the crystal as relaxed in revPBE", "program": "our DFT code", "run_in": "revPBE", "as_run": ["Our DFT code strained the relaxed crystal, in revPBE."], "in_general": "The cell is strained slightly along each independent direction, its atoms are relaxed, and the elastic constants are read from the stresses, in the ground state's own method and magnetic order. The moduli are Hill's means for a dense polycrystal at 0 K. They say how a perfect crystal gives at first, and nothing of when it yields or breaks. Our DFT code, VASP or ABINIT gives the forces and stresses, and our own scripts fit the constants to them. Outside our DFT code they also relax the atoms, and they correct VASP's stress for its cutoff."}, "notes": ["Our DFT code strained the relaxed crystal, in revPBE."], "structure": {"cell": {"a": 6.074}, "sites": [["Pb", "4a", 0, 0, 0], ["F", "8c", 0.25, 0.25, 0.25]], "relaxed_in": "revPBE", "starting_structure": "a measured one from the Crystallography Open Database"}, "values": {"bulk_modulus_in_GPa": 59, "shear_modulus_in_GPa": 21, "Young's_modulus_in_GPa": 57}, "notes_on_the_results": {"notes": ["Elastic constants in GPa (atoms relaxed under strains of about 1%): C₁₁ = 95.0, C₁₂ = 40.8, C₄₄ = 17.8.", "A polycrystal, by Hill's mean: bulk modulus 58.9 GPa, shear modulus 21.1 GPa, Young's modulus 56.6 GPa, Poisson's ratio 0.34."]}, "run_times": {"this_calculation": ["Our DFT code, revPBE relaxation in a fixed cell for the elastic constants, 2 runs (3 atoms, 7×7×7 k-mesh, 3 steps): 3 to 5 s each on 4 vCPUs (Intel Xeon)."]}}